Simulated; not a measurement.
{"formula": "Cr2CoIr", "space_group": "P4/mmm", "property": "magnetic ground state among collinear orders", "method": {"name": "r²SCAN", "program": "dft", "known_error": "On metals of V to Ni other than oxides and halides in our tests, it told rightly whether a magnet has a net moment or is an antiferromagnet in 82 of 96, made strong magnets' net moments 14% too large on average, and gave moments to 13 of 22 that have no magnetic order. Its competing phases and elements may have used any of our builds. Put on one zero, their energies agreed within 0.13 meV per atom in nine of ten, but about one magnetic run in fifty ended in another state."}, "notes": ["The moments are spins alone, and a site's is that within a sphere whose radius is about 0.4 of its atom's shortest bond.", "The values with spin–orbit coupling rest on a further run, with no atom moved and the spins started along c. All the others leave it out.", "Moments that are too large can reverse the polarisation's sign, as they do in iron.", "r²SCAN puts the magnetic metals Cr, Fe and Co too low in energy beside many of their compounds, so one that has been made can seem unstable, most of all where that element is among its competing phases.", "In our tests r²SCAN made most magnetic metals' net moments too large, a few by over half. A weak moment can be several times too large, and even a large one may not be real.", "r²SCAN's large moments on Cr made several metals' volumes over 5% too large in our tests."], "caution": "Some of these results are doubtful; see the notes after them.", "structure": {"cell": {"a": 3.656, "c": 3.801}, "sites": [["Cr", "2e", 0, 0.5, 0.5], ["Co", "1a", 0, 0, 0], ["Ir", "1c", 0.5, 0.5, 0]], "relaxed_in": "r²SCAN", "starting_structure": "a calculated one from the Alexandria database"}, "values": {"magnetic_order": "ferrimagnetic", "kind_of_order_is_decided_in_this_method": true, "net_moment_μB_per_formula_unit": 1.05, "magnetisation_T": 0.24, "site_moments_μB": {"Cr": [2.44, -2.66], "Co": 1.23, "Ir": 0.12}, "spin_polarisation_at_fermi_level_percent": -29, "with_spin_orbit": {"sizes_of_spin_moments_μB": {"Cr": {"from": 2.43, "to": 2.65}, "Co": 1.21}, "net_spin_moment_μB_per_formula_unit": 1.03}, "without_it_on_the_same_k_points": {"sizes_of_spin_moments_μB": {"Cr": {"from": 2.44, "to": 2.66}, "Co": 1.22}, "net_spin_moment_μB_per_formula_unit": 1.05}, "list_of_orders": [{"order": "the ground state's order (spins opposed in all of the Cr–Cr pairs at 2.59 Å, half of the Co–Cr pairs at 2.64 Å and none of the Cr–Cr pairs at 3.80 Å)", "energy_meV_per_magnetic_atom": -284}, {"order": "spins opposed in all of the Cr–Cr pairs at 2.59 Å, half of the Co–Cr pairs at 2.64 Å and all of the Cr–Cr pairs at 3.80 Å", "energy_meV_per_magnetic_atom": -191}, {"order": "spins opposed in half of the Cr–Cr pairs at 2.59 Å, half of the Co–Cr pairs at 2.64 Å and none of the Cr–Cr pairs at 3.80 Å", "energy_meV_per_magnetic_atom": -80}, {"order": "Co opposed to Cr (spins opposed in none of the Cr–Cr pairs at 2.59 Å, all of the Co–Cr pairs at 2.64 Å and none of the Cr–Cr pairs at 3.80 Å)", "energy_meV_per_magnetic_atom": -40}, {"order": "parallel spins (0.4 μB on Cr and no moment on Co)", "energy_meV_per_magnetic_atom": 0}]}, "ground_state": {"method": "r²SCAN", "program": "dft", "energy_above_hull_meV_per_atom": 105}, "notes_on_the_results": {"notes": ["By their coarse meshes of k-points, the list's energies can be several meV off.", "The polarisation is averaged over about 0.1 eV, and is negative since it favours the minority spin.", "Spins are opposed in all of the Cr–Cr pairs at 2.59 Å and in half of the Co–Cr pairs at 2.64 Å.", "This is the lowest state found from 21 collinear starts. The list's distances and energies, per Cr or Co atom, are from rougher runs with fewer k-points, on one structure close to the final one. With the two compared states relaxed and with the full k-points, this state lies 189 meV per Cr or Co atom below the state whose large Co spins are parallel. The list leaves out further states, from −25 up.", "In its magnetic order, a distortion strains the crystal by up to 1.4%, which is averaged out in the structure that is given."]}}